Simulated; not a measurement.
{"formula": "Ag3F4", "space_group": "P6_3/m", "property": "magnetic moments under pressure", "method": {"name": "r²SCAN, from cells of slightly less and more volume with the shape and atoms relaxed, at 0 K", "program": "dft", "known_error": "In our tests of r²SCAN on three strongly magnetic metals, the net moment's fall with pressure was within 12% of the measured one in two of them, but three times too small in YFe₂, and in 29 crystals whose d ln m/d ln V was 1 or more, another meta-GGA found no magnetic order in half, and typically differed by a factor of two in the rest."}, "notes": ["The remaining notes are on the crystal's structure and ground state.", "Without a U, r²SCAN can turn an insulating oxide or halide with moments into a metal.", "r²SCAN can give a metal moments that are too large, or that the real one lacks, and can choose the wrong order."], "caution": "The crystal's structure or ground state is in some doubt; see the notes after the results.", "values": {"log_moment_slope_with_log_volume": 0.1, "hydrostatic_bulk_modulus_GPa": 65.9}, "structure": {"cell": {"a": 7.331, "c": 4.608}, "sites": [["Ag", "6h", 0.0334, 0.3642, 0.25], ["F", "2c", "1/3", "2/3", 0.25], ["F", "6h", 0.3361, 0.2719, 0.25]], "relaxed_in": "r²SCAN", "starting_structure": "a calculated one from the Open Quantum Materials Database"}, "ground_state": {"method": "r²SCAN", "program": "dft", "energy_above_hull_meV_per_atom": 27, "magnetic_order": "ferromagnetic", "kind_of_order_is_decided_in_this_method": false}, "notes_on_the_results": {"notes": ["With 2% less and more volume (steps of 0.02 in ln V), and the shape and atoms relaxed, in the same magnetic order, the pressure changes by +1.39 and −1.25 GPa, which is a bulk modulus of 65.9 GPa. Each 1% of volume changes a by 0.44% and c by 0.13%.", "The integral of the spin density's size, which is 0.16 μB per atom, changes by −0.21% when squeezed and by +0.21% when stretched, so d ln m/d ln V is 0.10. The net moment doesn't change.", "The remaining notes are on the crystal's structure and ground state.", "The crystal lies 27 meV per atom above another structure of this formula, one built by analogy with a form of ErAg₅F₈, in space group I-42d.", "The magnetic order is undecided, since the lowest states are too close to rank with confidence."]}, "run_times": {"this_property": ["r²SCAN relaxation in a fixed cell, 5 runs (14 atoms, 539 k-points, spin-polarised): from 23 s to 31 s (both of those: 3 steps) on 16 vCPUs, summing to 2.3 min."]}}